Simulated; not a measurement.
{"formula": "CaPtSi3", "space_group": "I4mm", "property": "pair of antisites", "of": {"defect": "Pt and Si on each other's sites", "charge": 0}, "method": {"name": "r²SCAN supercell, relaxed in a fixed cell", "program": "dft", "known_error": "It wasn't checked against measurement; in seven tests a larger cell changed it by up to 0.34 eV, and may change it by more where the two atoms aren't neighbours or leave their sites."}, "notes": ["Two nearby atoms of unlike elements, from among Ca, Pt and Si, were exchanged in a supercell of 50 atoms that repeats every 9.5 Å, and all atoms were relaxed in the fixed cell.", "An element's sites are numbered in the order in which the structure lists them.", "The values leave out spin–orbit coupling."], "values": {"energy_to_exchange_two_nearby_atoms_eV": 0.53}, "structure": {"cell": {"a": 4.23, "c": 9.825}, "sites": [["Ca", "2a", 0, 0, 0], ["Pt", "2a", 0, 0, 0.3581], ["Si", "2a", 0, 0, 0.6002], ["Si", "4b", 0, 0.5, 0.2408]], "relaxed_in": "r²SCAN", "starting_structure": "a calculated one from the Materials Project"}, "ground_state": {"method": "r²SCAN", "program": "dft", "energy_above_hull_meV_per_atom": 12, "magnetic_order": "none"}, "notes_on_the_results": {"notes": ["The cheapest pair that stays exchanged is Pt–Si1 (2.38 Å), whose exchange takes 0.53 eV.", "The mean distance to the atoms that were nearest to each site goes from 2.40 to 2.46 Å with Si on Pt's site and from 2.50 to 2.45 Å with Pt on Si1's site.", "A learned potential (PET-OMat) gave DFT its first guesses, and found no other low minimum by pushing the atoms around this pair, leaving aside any in which it goes back. Also relaxed: Pt–Si2 (2.41 Å), 0.99 eV higher; Ca–Si2 (5.29 Å) from its first guess, 3.76 eV higher; Ca–Si2 (5.29 Å) from a pushed guess, 3.80 eV higher; Ca–Si1 (3.93 Å), 4.42 eV higher; Ca–Si2 (5.37 Å), 4.51 eV higher. Ca–Pt (3.30 Å), Ca–Si1 (3.15 Å), Ca–Si2 (3.17 Å) and Ca–Si2 (3.31 Å) don't count, since in that potential one of the two atoms goes back to its own site. A further pair was relaxed only with that potential, which puts Ca–Pt (3.52 Å) higher, though it can misrank them."]}, "run_times": {"this_property": ["The learned potential PET-OMat, relaxations of a supercell with an antisite pair, 2 runs (50 atoms): 46 s (3 defect positions) and 47 s (7 defect positions) on 16 vCPUs (AMD EPYC).", "r²SCAN relaxation in a fixed cell, 9 runs (50 atoms, 18 k-points): from 2.5 min (4 steps) to 5.4 min (5 steps) on 16 vCPUs, summing to 35 min.", "r²SCAN single point, 17 runs (50 atoms): from 1.9 min (18 k-points, spin-polarised) to 6.7 min (180 k-points) on 16 vCPUs, summing to 52 min.", "r²SCAN single point, 2 runs (5 atoms): 11 s (180 k-points) and 94 s (1,800 k-points) on 4 vCPUs (Intel Xeon).", "Together these used 24 vCPU-hours.", "Its runs, timed or not, include those on the perfect crystal."]}}